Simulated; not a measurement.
{"formula": "Ag2HgI4", "space_group": "P-42m", "property": "effective masses", "method": {"name": "r²SCAN+rVV10 without spin–orbit coupling or phonons, as the bare bands' conductivity masses, averaged over each edge's carriers at 300 K", "program": "The DFT code and BoltzTraP2 26.3.1", "known_error": "In our tests against HSE06 with spin–orbit coupling, r²SCAN's mean masses were 8% off for the electrons of 12 semiconductors and 13% off for the holes of nine, which were mostly too light."}, "notes": ["A carrier's mass is the harmonic mean over directions.", "The distance to the next band is the least at one k-point, among the states within 0.1 eV of the edge.", "Spin–orbit coupling on its heavy atoms can change the masses markedly.", "Spin–orbit coupling splits a degenerate valence top, and can make the holes' density-of-states mass lighter.", "The remaining notes are on the crystal's structure and ground state.", "r²SCAN+rVV10 puts Cu's and Ag's filled d levels too high, so such a compound's gap is typically 1 to 2 eV too narrow, and can close.", "With spin–orbit coupling a gap in r²SCAN+rVV10 is usually too narrow, so it needn't be nearer the real one than the gap without."], "values": {"electron_mass_mₑ": 0.28, "electron_masses_by_direction_mₑ": {"in the ab plane": 0.26, "along c": 0.33}, "electron_density_of_states_mass_mₑ": 0.3, "effective_density_of_conduction_states_at_300_K_per_cm3": 4e+18, "conduction_bottom_at": "Γ", "distance_to_the_next_conduction_band_eV": 1.93, "hole_mass_mₑ": 1.1, "hole_masses_by_direction_mₑ": {"in the ab plane": 1.1, "along c": 1.2}, "hole_density_of_states_mass_mₑ": 2.9, "effective_density_of_valence_states_at_300_K_per_cm3": 1.2e+20, "valence_top_at": "Γ", "distance_to_the_next_valence_band_eV": 0.0}, "structure": {"cell": {"a": 6.369, "c": 6.322}, "sites": [["Ag", "2e", 0.5, 0, 0], ["Hg", "1b", 0.5, 0.5, 0.5], ["I", "4n", 0.2319, 0.2319, 0.2668]], "relaxed_in": "r²SCAN+rVV10", "starting_structure": "a calculated one from the Materials Project"}, "ground_state": {"method": "r²SCAN+rVV10", "program": "dft", "energy_above_hull_meV_per_atom": 9, "magnetic_order": "none"}, "notes_on_the_results": {"notes": ["Two bands meet at the valence top."]}, "run_times": {"this_property": ["r²SCAN+rVV10 single point with band energies (7 atoms, 36 k-points, bands at 30 k-points): 17 s on 4 vCPUs (AMD EPYC).", "r²SCAN+rVV10 single point with band energies, 5 runs (7 atoms, 36 k-points): from 16 s (bands at 160 k-points) to 23 s (bands at 320 k-points) on 16 vCPUs (AMD EPYC), summing to 99 s.", "BoltzTraP2, band interpolation and Boltzmann transport (7 atoms, 4 bands, 572 irreducible k-points): 12 s on 4 vCPUs (AMD EPYC).", "Together these used 28 vCPU-minutes."]}}